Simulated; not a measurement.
{"formula": "Sr4Ta2O9", "space_group": "P6_3/m", "property": "point defect", "of": {"defect": "interstitial H"}, "method": {"name": "DD-RSH-CAM supercell at one k-point, with the atoms held where r²SCAN left them after a search in PBEsol, and corrected for its size", "program": "VASP 6.6.1, with our DFT code for the band gap and the permittivities, and pydefect 0.10.1 for the correction", "known_error": "Hydrogen's levels were 0.13 eV from measured ones on average in eight semiconductors, though in wide gaps it came out deep where a shallow state is also seen."}, "notes": ["Charges from +1 to −1 were calculated, in a supercell of 90 atoms whose images lie 10.2 Å apart. There, at one mean-value k-point, away from Γ, VASP relaxed twelve defect structures with PBEsol, and then, with r²SCAN, the best at each charge that the defect held. A relaxation stops, often at its first step in the second functional, once it is predicted to gain under 4 meV more in the first or 8 meV in the second, and that gain is counted. One that runs out of steps may have up to 50 meV left. The size correction (after Kumagai and Oba) uses a static permittivity of 15 to 24 by axis.", "Only its likeliest places were calculated, so a lower one may have been missed. Only the nearest neighbours are listed, so longer bonds may be left out.", "The remaining notes are on the crystal's structure and ground state.", "In a wide-gap oxide of Ti, V, Nb, Ta, Mo or W, the gap in r²SCAN is typically 0 to 15% below the measured edge of absorption, by our tests."], "values": {"host_band_gap_eV": 7.62, "stable_charges": [1, -1], "transition_levels": [{"charges": "+1/-1", "above_valence_band_eV": 5.17, "below_conduction_band_eV": 2.45}]}, "structure": {"cell": {"a": 5.885, "c": 15.69}, "sites": [["Sr", "2a", 0, 0, 0.25], ["Sr", "2b", 0, 0, 0], ["Sr", "4f", "1/3", "2/3", 0.1375], ["Ta", "4f", "1/3", "2/3", 0.6548], ["O", "6h", 0.4495, 0.04, 0.25], ["O", "12i", 0.0823, 0.3506, 0.6029]], "relaxed_in": "r²SCAN", "starting_structure": "a calculated one from the Alexandria database"}, "ground_state": {"method": "r²SCAN", "program": "our DFT code", "energy_above_hull_meV_per_atom": 7, "magnetic_order": "none"}, "notes_on_the_results": {"notes": ["VASP then ran DD-RSH-CAM on three of the defect's structures and on the perfect cell, with the atoms held. Those are the states that were stable in r²SCAN or might become so, and the hybrid hasn't tested any other charge. The valence-band top is the perfect cell's highest level, moved by r²SCAN's step from its k-point to the true top, and the gap of 7.6 eV is DD-RSH-CAM's by our DFT code. These values leave out spin–orbit coupling, which narrows the ground state's gap by 0.03 eV. DD-RSH-CAM's share of exact exchange falls from 100% at short range to 29% at long range, which is the inverse of the crystal's electronic permittivity, and is half way between at 0.3 Å. Where a band edge is made of d levels whose shell isn't full, DD-RSH-CAM's gap can be far too wide: by 1 to 3 eV in the monoxides from MnO to NiO (Liu et al., 2020, J. Phys.: Condens. Matter 32, 015502). In our tests it is 0.7 eV too wide in TiO₂, whose shell is empty, and in LiCoO₂, whose cobalt has no moment, it is 6.5 eV where HSE06 gives 4.2.", "As the Fermi level rises through the gap, the defect's charge goes from +1 to −1. (+1/−1) lies 5.17 eV above the valence-band top and 2.45 eV below the conduction-band bottom. It takes more than one electron at once (negative U), and there the charge 0 lies 0.85 eV higher.", "Counting from the valence-band top, the study from r²SCAN's energies, in HSE06's gap of 5.9 eV, has (+1/−1) at 3.79 eV. That puts (+1/−1) 2.10 eV below HSE06's conduction-band bottom.", "At a charge of +1, it has 1 O at 1.03 Å, and 2 O atoms have moved 0.6 to 0.8 Å towards it. At a charge of −1, it has 1 Ta at 1.93 Å and 1 Sr at 2.43 Å.", "The remaining notes are on the crystal's structure and ground state.", "The crystal lies 7 meV per atom above another structure of this formula, one from Alexandria in space group P2_1/c."]}, "run_times": {"this_property": ["Our DFT code, r²SCAN DFPT permittivity and Born charges with their ground state (30 atoms, 32 k-points, further k-points of its own for the field's response): 27 s on 16 vCPUs (AMD EPYC).", "Our DFT code, RPA@r²SCAN dielectric matrix at one q-point with its ground state (30 atoms, 4 k-points, 1,964 empty bands, 150 eV screening cutoff): 80 s on 16 vCPUs (AMD EPYC).", "Our DFT code, DD-RSH-CAM single point (30 atoms, 32 k-points): 2.0 min on 16 vCPUs (AMD EPYC).", "Our DFT code, DD-RSH-CAM's screened stand-in single point with band energies (30 atoms, 32 k-points, bands at 2 k-points): 3.5 min on 16 vCPUs (AMD EPYC).", "Our DFT code, HSE06 single point with band energies (30 atoms, 32 k-points, bands at 2 k-points): 2.7 min on 16 vCPUs (AMD EPYC).", "Our DFT code, r²SCAN single point with band energies (30 atoms, 50 k-points, bands at 4 k-points): 17 s on 4 vCPUs (AMD EPYC).", "Our DFT code, r²SCAN DFPT Γ-point phonons, permittivity and Born charges with their ground state (30 atoms, 32 k-points, further k-points of its own for the field's response): 62 s on 16 vCPUs (AMD EPYC).", "pydefect, finite-size charge corrections, 14 runs: 2 to 3 s each on 4 vCPUs (AMD EPYC), summing to 35 s.", "Its runs, timed or not, include those on the perfect crystal, and the semilocal search for the defect's structures."]}}